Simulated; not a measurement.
{"formula": "Fe4As5O13", "space_group": "P-1", "property": "a calculation that gave no result", "of": {"calculation": "magnetocrystalline anisotropy", "settings": {"functional": "r2SCAN", "self-consistent": false}}, "method": {"name": "magnetocrystalline anisotropy, for the crystal as relaxed in r²SCAN+U (U = 2.5 eV on Fe)", "program": "dft"}, "notes": ["The remaining notes are on the crystal's structure and ground state.", "In our tests on oxides, the gap in r²SCAN with a U missed measured ones by 0.5 eV on average, and was about as often too wide as too narrow.", "r²SCAN+U can choose the wrong magnetic order, or give one to a crystal that really has none."], "caution": "The crystal's structure or ground state is in some doubt; see the notes after the results.", "structure": {"cell": {"a": 9.02, "b": 9.176, "c": 9.186, "alpha": 94.14, "beta": 115.94, "gamma": 112.76}, "sites": [["Fe", "1a", 0, 0, 0], ["Fe", "1b", 0, 0, 0.5], ["Fe", "2i", 0.2669, 0.2016, 0.3827], ["Fe", "2i", 0.3494, 0.3835, 0.8035], ["Fe", "2i", 0.4688, 0.218, 0.106], ["As", "2i", 0.1007, 0.7962, 0.3008], ["As", "2i", 0.1609, 0.8379, 0.8317], ["As", "2i", 0.2138, 0.4303, 0.0968], ["As", "2i", 0.2962, 0.5506, 0.5399], ["As", "2i", 0.4681, 0.0964, 0.7383], ["O", "2i", 0.0052, 0.1493, 0.3546], ["O", "2i", 0.0186, 0.3665, 0.8914], ["O", "2i", 0.0936, 0.2059, 0.6855], ["O", "2i", 0.1399, 0.9697, 0.2219], ["O", "2i", 0.1435, 0.2388, 0.1479], ["O", "2i", 0.2186, 0.0207, 0.9709], ["O", "2i", 0.2632, 0.0658, 0.5514], ["O", "2i", 0.2923, 0.5656, 0.7341], ["O", "2i", 0.3658, 0.9177, 0.8006], ["O", "2i", 0.3724, 0.4105, 0.0378], ["O", "2i", 0.376, 0.3964, 0.5818], ["O", "2i", 0.4739, 0.2441, 0.8761], ["O", "2i", 0.4908, 0.2651, 0.3709]], "relaxed_in": "r²SCAN+U (U = 2.5 eV on Fe)", "starting_structure": "a measured one from the Crystallography Open Database"}, "ground_state": {"method": "r²SCAN+U", "program": "dft", "energy_above_hull_meV_per_atom": 0, "magnetic_order": "ferrimagnetic", "kind_of_order_is_decided_in_this_method": false}, "notes_on_the_results": {"notes": ["The anisotropy is not settled, since the spins' response to spin–orbit coupling comes out unstable. An unstable response may be the method's fault, or the calculated collinear order may be no minimum.", "The remaining notes are on the crystal's structure and ground state.", "The magnetic order is undecided, since the lowest states are too close to rank with confidence."]}, "run_times": {"this_calculation": ["r²SCAN single point with force-theorem magnetic anisotropy, stopped by an error, 3 runs (44 atoms, 3×3×3 k-mesh, spin-polarised): 2.7 to 11 min each on 16 vCPUs (AMD EPYC), summing to 17 min."]}}